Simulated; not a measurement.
{"material": "Ta₃B₄ on O-terminated diamond(111)", "family": "contacts to diamond", "design": {"semiconductor": "diamond", "face": "(111)", "contact": "Ta3B4", "termination": "O"}, "name": "Ta₃B₄ on O-terminated diamond(111)", "semiconductor": "diamond", "semiconductor_face": "(111)", "contact": "Ta3B4", "contact_structure": "relaxed from COD 1511517", "contact_space_group": "Immm", "spin": "none, so any magnetic order is left out", "terminating_element": "O", "segregated_element": null, "method": "Periodic cells of alternating semiconductor and contact, each with two interfaces and its own orientation of the contact, which takes the strain. The learned potential PET-MAD chose each cell's endings and arrangement. Our DFT code then relaxed all but the semiconductor's middle in r²SCAN (PAW, 480 eV). A barrier joins r²SCAN's Fermi level to the bulk's HSE06 band edges through the electrostatic potential in that middle, with spin–orbit coupling in the valence edge. It and the interface energy are means of the cell's two interfaces. The interface energy is against the bulk semiconductor and the strained contact, whose strain energy is the learned potential's, at the chemical potentials given, which are in the middle of any range that is left free, and against the pure element for any added atoms. That with no reservoir has each cell at the potentials that favour it least, of those that the two crystals allow. A relaxation has settled once its forces are under 0.12 eV/Å and the next step promises under 0.03 eV, or once they are under 0.35 eV/Å and two steps have gained under 0.03 eV.", "check_against_measurements": {"summary": "This method failed its comparison with measurements on such contacts. Against published hole barriers of 38 contacts on bare or terminated diamond, it was 0.62 eV off (root mean square), and 0.31 eV too high on average. The difference between two contacts or terminations was 0.66 eV off, which ties with the 0.67 eV of predicting none. Compounds and interface energies are unchecked. That comparison came before terminated faces were made to keep their order, and a rerun of most of those cases was no better. The calculated gap is 5.30 eV, against a measured 5.47 (as quoted by Baumann and Nemanich, Journal of Applied Physics 83, 2072, 1998). So these values are this method's, and aren't known to be a real contact's.", "properties": {}}, "notes": ["with one cell, the barrier is that of the arrangement found, and another search could give a different one", "the interface energy includes the added atoms' binding, against their own gas or crystal, so it can be negative", "every interface is clean and at 0 K; the search lets the outer 3 to 4 Å of each crystal mix, which for a reactive metal can take up most or all of the contact, as that may be only 11 Å thick", "the search is short and can miss the lowest arrangement, and the barriers have no image lowering or band bending", "the k-mesh is shifted to leave out the zone's centre, so states at a band's very edge aren't sampled; a negative barrier means that the Fermi level lies in the band, and its size is rough", "VASP supplied the band edges' small steps from the k-mesh to the true extrema, and the spin–orbit shift", "each face has one terminating atom for each of its outer atoms, and the search favoured arrangements that keep that layer on it under the contact"], "electron_barrier_eV": 3.58, "hole_barrier_eV": 1.72, "hse06_band_gap_eV": 5.3, "interface_energy_J_per_m2": -5.16, "interface_energy_with_no_reservoir_J_per_m2": -4.38, "values_are": "means over the cells", "cells_without_a_result": 0, "barrier_standard_error_eV": 0.52, "barrier_standard_error_is": "from the 0.52 eV by which such a contact's cells usually scatter", "chemical_potentials_against_the_elements_eV": {"C": 0.0, "Ta": -0.96, "B": -0.72}, "cells": [{"contact_face": "(001)", "contact_strains_percent": [1.0, -5.0], "area_angstrom2": 49.4, "formula": "C180B40O18Ta35", "electron_barrier_eV": 3.58, "hole_barrier_eV": 1.72, "interface_energy_J_per_m2": -5.16, "k_mesh": [6, 2, 1], "largest_force_eV_per_angstrom": 0.347, "relaxation_settled": true, "thickest_mixed_layer_angstrom": 0.0, "contact_atoms": 75, "contact_atoms_over_3.6_angstrom_from_the_semiconductors": 65, "structure_from_the_learned_potential": {"lattice_angstrom": [[0.0, 4.361, 0.0], [-11.33, -2.18, 0.0], [0.697, -1.504, 39.12]], "species": ["Ta", "Ta", "Ta", "Ta", "Ta", "B", "B", "B", "B", "B", "B", "B", "B", "B", "B", "Ta", "Ta", "Ta", "Ta", "Ta", "O", "O", "O", "O", "O", "O", "O", "O", "O", "C", "C", "C", "C", "C", "C", "C", "C", "C", "C", "C", "C", "C", "C", "C", "C", "C", "C", "C", "C", "C", "C", "C", "C", "C", "C", "C", "C", "C", "C", "C", "C", "C", "C", "C", "C", "C", "C", "C", "C", "C", "C", "C", "C", "C", "C", "C", "C", "C", "C", "C", "C", "C", "C", "C", "C", "C", "C", "C", "C", "C", "C", "C", "C", "C", "C", "C", "C", "C", "C", "C", "C", "C", "C", "C", "C", "C", "C", "C", "C", "C", "C", "C", "C", "C", "C", "C", "C", "C", "C", "C", "C", "C", "C", "C", "C", "C", "C", "C", "C", "C", "C", "C", "C", "C", "C", "C", "C", "C", "C", "C", "C", "C", "C", "C", "C", "C", "C", "C", "C", "C", "C", "C", "C", "C", "C", "C", "C", "C", "C", "C", "C", "C", "C", "C", "C", "C", "C", "C", "C", "C", "C", "C", "C", "C", "C", "C", "C", "C", "C", "C", "C", "C", "C", "C", "C", "C", "C", "C", "C", "C", "C", "C", "C", "C", "C", "C", "C", "C", "C", "C", "C", "C", "C", "C", "C", "C", "C", "C", "C", "O", "O", "O", "O", "O", "O", "O", "O", "O", "Ta", "Ta", "Ta", "Ta", "Ta", "B", "B", "B", "B", "B", "B", "B", "B", "B", "B", "Ta", "Ta", "Ta", "Ta", "Ta", "Ta", "Ta", "Ta", "Ta", "Ta", "B", "B", "B", "B", "B", "B", "B", "B", "B", "B", "Ta", "Ta", "Ta", "Ta", "Ta", "B", "B", "B", "B", "B", "B", "B", "B", "B", "B", "Ta", "Ta", "Ta", "Ta", "Ta"], "cartesian_positions_angstrom": [[-10.686, 2.212, -16.149], [-1.63, 2.217, -16.129], [-8.428, 0.031, -16.131], [-6.159, 2.207, -16.112], [-3.891, 0.029, -16.109], [-10.699, 0.032, -15.381], [-8.43, 2.21, -15.359], [-3.89, 2.209, -15.329], [-1.61, 0.04, -15.325], [-6.166, 0.025, -15.295], [-9.564, -1.044, -14.444], [-0.481, 3.319, -14.439], [-2.745, 1.1, -14.425], [-7.308, 1.098, -14.427], [-5.024, 3.317, -14.415], [-0.415, 1.169, -13.415], [-9.613, 1.16, -13.423], [-2.712, 3.232, -13.372], [-7.356, -1.135, -13.375], [-5.018, 1.19, -13.349], [-3.786, 2.182, -11.972], [-6.272, 2.187, -11.965], [-8.73, 2.214, -11.97], [-1.328, 2.214, -11.965], [-11.271, 2.138, -11.94], [-10.142, -0.033, -11.947], [-7.574, 0.05, -11.887], [-2.498, 0.049, -11.884], [-5.029, -0.012, -11.867], [-8.791, 2.198, -10.552], [-10.084, 0.005, -10.544], [-1.271, 2.188, -10.546], [-3.774, 2.184, -10.545], [-11.312, 2.18, -10.542], [-6.286, 2.188, -10.537], [-2.514, -0.002, -10.516], [-7.563, 0.009, -10.517], [-5.034, 0.014, -10.501], [-8.819, 0.745, -10.025], [-1.254, 0.729, -10.027], [-10.064, -1.447, -10.025], [-0.003, 2.913, -10.02], [-7.544, -1.443, -10.023], [-2.521, 2.908, -10.017], [-5.026, 2.914, -10.015], [-6.298, 0.735, -10.002], [-3.771, 0.736, -10.003], [-7.55, -1.445, -8.48], [-8.824, 0.735, -8.479], [-1.249, 0.734, -8.481], [-10.063, -1.449, -8.479], [-11.334, 0.733, -8.477], [-2.519, 2.91, -8.478], [-5.029, 2.912, -8.471], [-3.772, 0.741, -8.467], [-6.3, 0.743, -8.467], [-11.324, -0.718, -7.967], [-1.261, 3.639, -7.964], [-8.81, -0.719, -7.963], [-10.075, 1.46, -7.966], [-7.563, 1.465, -7.962], [-3.769, -0.718, -7.96], [-2.51, 1.463, -7.96], [-6.291, -0.718, -7.961], [-5.036, 1.462, -7.955], [-10.071, 1.463, -6.426], [-0.003, 1.457, -6.423], [-8.808, -0.718, -6.421], [-1.261, 3.636, -6.419], [-2.513, 1.458, -6.42], [-3.776, 3.642, -6.42], [-6.297, -0.719, -6.419], [-7.557, 1.467, -6.42], [-5.034, 1.464, -6.418], [-10.072, 0.008, -5.913], [-0.001, 4.365, -5.907], [-8.815, 2.191, -5.906], [-7.554, 0.013, -5.906], [-1.258, 2.184, -5.902], [-5.036, 0.009, -5.903], [-6.294, 2.189, -5.904], [-3.772, 2.188, -5.906], [-2.517, 0.006, -5.903], [-10.073, -0.001, -4.371], [-7.554, 0.01, -4.37], [-0.0, 0.001, -4.369], [-8.809, 2.188, -4.368], [-5.039, 0.001, -4.364], [-6.291, 2.182, -4.368], [-1.257, 2.184, -4.367], [-3.776, 2.183, -4.37], [-2.521, -0.002, -4.366], [-5.034, 2.909, -3.852], [-2.518, 2.907, -3.854], [-3.777, 0.731, -3.854], [-0.0, 2.91, -3.852], [-1.261, 0.729, -3.858], [-8.814, 0.733, -3.855], [-10.072, -1.455, -3.853], [-6.296, 0.731, -3.85], [-7.547, -1.444, -3.858], [-5.036, 2.907, -2.313], [-2.518, 2.907, -2.313], [-3.777, 0.727, -2.313], [0.0, 2.907, -2.313], [-1.259, 0.727, -2.313], [-8.812, 0.727, -2.313], [-10.071, -1.454, -2.313], [-6.294, 0.727, -2.313], [-7.553, -1.454, -2.313], [-3.777, -0.727, -1.799], [-1.259, 3.634, -1.799], [-2.518, 1.454, -1.799], [-10.071, 1.454, -1.799], [0.0, 1.454, -1.799], [-7.553, 1.454, -1.799], [-8.812, -0.727, -1.799], [-5.036, 1.454, -1.799], [-6.294, -0.727, -1.799], [-3.777, -0.727, -0.257], [-1.259, 3.634, -0.257], [-2.518, 1.454, -0.257], [-10.071, 1.454, -0.257], [0.0, 1.454, -0.257], [-7.553, 1.454, -0.257], [-8.812, -0.727, -0.257], [-5.036, 1.454, -0.257], [-6.294, -0.727, -0.257], [-2.518, 0.0, 0.257], [0.0, 4.361, 0.257], [-1.259, 2.18, 0.257], [-8.812, 2.18, 0.257], [-10.071, 0.0, 0.257], [-6.294, 2.18, 0.257], [-7.553, 0.0, 0.257], [-3.777, 2.18, 0.257], [-5.036, 0.0, 0.257], [-2.518, 0.0, 1.799], [0.0, 4.361, 1.799], [-1.259, 2.18, 1.799], [-8.812, 2.18, 1.799], [-10.071, 0.0, 1.799], [-6.294, 2.18, 1.799], [-7.553, 0.0, 1.799], [-3.777, 2.18, 1.799], [-5.036, 0.0, 1.799], [-1.259, 0.727, 2.313], [-10.071, -1.454, 2.313], [0.0, 2.907, 2.313], [-7.553, -1.454, 2.313], [-8.812, 0.727, 2.313], [-5.036, 2.907, 2.313], [-6.294, 0.727, 2.313], [-2.518, 2.907, 2.313], [-3.777, 0.727, 2.313], [-1.257, 0.726, 3.853], [-10.068, -1.46, 3.851], [-0.0, 2.905, 3.854], [-7.545, -1.456, 3.854], [-8.805, 0.722, 3.854], [-5.033, 2.91, 3.856], [-6.291, 0.729, 3.854], [-2.514, 2.906, 3.857], [-3.777, 0.726, 3.854], [-6.289, -0.723, 4.368], [-8.809, -0.734, 4.36], [-3.772, -0.727, 4.372], [0.003, 1.45, 4.361], [-5.034, 1.455, 4.373], [-10.067, 1.448, 4.367], [-7.55, 1.454, 4.374], [-1.256, 3.634, 4.372], [-2.518, 1.45, 4.368], [-8.809, -0.73, 5.892], [-6.29, -0.727, 5.904], [-11.33, -0.73, 5.895], [-7.548, 1.454, 5.912], [-10.07, 1.451, 5.904], [-3.772, 3.636, 5.91], [-5.027, 1.459, 5.915], [-1.259, 3.635, 5.91], [-2.521, 1.452, 5.907], [-7.55, -0.007, 6.414], [-10.071, -0.01, 6.411], [-8.812, 2.183, 6.416], [-11.327, -2.178, 6.422], [-2.513, 0.002, 6.431], [-6.292, 2.185, 6.424], [-1.263, 2.176, 6.422], [-3.774, 2.186, 6.431], [-5.027, -0.0, 6.428], [-10.066, -0.004, 7.946], [-7.556, 0.002, 7.948], [-8.807, 2.179, 7.96], [-11.328, -2.175, 7.967], [-2.511, 0.004, 7.974], [-1.261, 2.186, 7.97], [-6.294, 2.185, 7.97], [-3.775, 2.176, 7.974], [-5.029, 0.003, 7.979], [-8.812, 0.722, 8.454], [0.005, 2.911, 8.457], [-6.292, 0.729, 8.462], [-2.532, 2.914, 8.484], [-10.064, -1.456, 8.48], [-7.558, -1.449, 8.483], [-1.245, 0.728, 8.491], [-3.758, 0.73, 8.496], [-5.042, 2.904, 8.492], [-8.808, 0.756, 9.821], [-0.009, 2.871, 9.826], [-6.269, 0.686, 9.836], [-2.566, 2.958, 9.878], [-3.706, 0.78, 9.904], [-1.184, 0.713, 9.911], [-10.06, -1.451, 9.91], [-7.581, -1.444, 9.91], [-5.104, 2.871, 9.911], [-8.856, -0.454, 11.295], [-11.163, 1.872, 11.313], [-6.518, 1.875, 11.323], [-2.147, 1.738, 11.35], [-4.288, -0.408, 11.378], [-8.859, 1.781, 12.359], [-11.141, -0.361, 12.364], [-6.577, -0.357, 12.371], [-2.078, -0.403, 12.381], [-4.324, 1.787, 12.389], [-7.717, 0.717, 13.239], [-0.946, 2.881, 13.261], [-9.996, -1.47, 13.271], [-5.458, 2.89, 13.31], [-3.19, 0.709, 13.328], [-9.996, 0.71, 14.051], [-7.729, -1.466, 14.059], [-0.929, 0.704, 14.07], [-5.46, 0.709, 14.08], [-3.202, 2.889, 14.093], [-5.465, 2.892, 15.918], [-7.73, 0.712, 15.91], [-9.994, -1.471, 15.904], [-0.929, 2.888, 15.916], [-3.196, 0.708, 15.922], [-5.464, 0.71, 16.667], [-7.73, -1.469, 16.659], [-9.995, 0.71, 16.658], [-0.929, 0.708, 16.662], [-3.198, 2.889, 16.669], [-6.598, 1.799, 17.633], [-8.862, -0.382, 17.628], [-11.126, 1.8, 17.629], [-2.063, 1.798, 17.636], [-4.331, -0.382, 17.639], [-8.86, 1.8, 18.527], [-11.127, -0.38, 18.529], [-2.063, -0.381, 18.535], [-4.33, 1.8, 18.537], [-6.595, -0.381, 18.533], [-6.595, 1.799, 19.433], [-8.861, -0.381, 19.427], [-11.129, 1.799, 19.428], [-2.066, 1.798, 19.435], [-4.33, -0.382, 19.438], [-7.727, -1.474, 20.4], [-9.993, 0.708, 20.396], [-0.932, 0.71, 20.402], [-3.196, 2.888, 20.408], [-5.461, 0.706, 20.407], [-7.726, 0.706, 21.147], [-9.995, -1.471, 21.141], [-0.932, 2.891, 21.147], [-3.197, 0.708, 21.158], [-5.462, 2.886, 21.154]]}, "structure_relaxed_in_r2scan": {"lattice_angstrom": [[0.0, 4.361, 0.0], [-11.33, -2.18, 0.0], [0.683, -1.469, 39.153]], "species": ["Ta", "Ta", "Ta", "Ta", "Ta", "B", "B", "B", "B", "B", "B", "B", "B", "B", "B", "Ta", "Ta", "Ta", "Ta", "Ta", "O", "O", "O", "O", "O", "O", "O", "O", "O", "C", "C", "C", "C", "C", "C", "C", "C", "C", "C", "C", "C", "C", "C", "C", "C", "C", "C", "C", "C", "C", "C", "C", "C", "C", "C", "C", "C", "C", "C", "C", "C", "C", "C", "C", "C", "C", "C", "C", "C", "C", "C", "C", "C", "C", "C", "C", "C", "C", "C", "C", "C", "C", "C", "C", "C", "C", "C", "C", "C", "C", "C", "C", "C", "C", "C", "C", "C", "C", "C", "C", "C", "C", "C", "C", "C", "C", "C", "C", "C", "C", "C", "C", "C", "C", "C", "C", "C", "C", "C", "C", "C", "C", "C", "C", "C", "C", "C", "C", "C", "C", "C", "C", "C", "C", "C", "C", "C", "C", "C", "C", "C", "C", "C", "C", "C", "C", "C", "C", "C", "C", "C", "C", "C", "C", "C", "C", "C", "C", "C", "C", "C", "C", "C", "C", "C", "C", "C", "C", "C", "C", "C", "C", "C", "C", "C", "C", "C", "C", "C", "C", "C", "C", "C", "C", "C", "C", "C", "C", "C", "C", "C", "C", "C", "C", "C", "C", "C", "C", "C", "C", "C", "C", "C", "C", "C", "C", "C", "C", "C", "O", "O", "O", "O", "O", "O", "O", "O", "O", "Ta", "Ta", "Ta", "Ta", "Ta", "B", "B", "B", "B", "B", "B", "B", "B", "B", "B", "Ta", "Ta", "Ta", "Ta", "Ta", "Ta", "Ta", "Ta", "Ta", "Ta", "B", "B", "B", "B", "B", "B", "B", "B", "B", "B", "Ta", "Ta", "Ta", "Ta", "Ta", "B", "B", "B", "B", "B", "B", "B", "B", "B", "B", "Ta", "Ta", "Ta", "Ta", "Ta"], "cartesian_positions_angstrom": [[-10.681, 2.185, -16.151], [-1.622, 2.19, -16.133], [-8.417, 0.009, -16.134], [-6.15, 2.184, -16.112], [-3.885, 0.006, -16.106], [-10.691, 0.003, -15.364], [-8.42, 2.188, -15.35], [-3.882, 2.187, -15.309], [-1.607, 0.014, -15.309], [-6.157, 0.002, -15.279], [-9.558, -1.072, -14.429], [-0.474, 3.291, -14.427], [-2.741, 1.074, -14.402], [-7.303, 1.074, -14.408], [-5.017, 3.299, -14.39], [-0.425, 1.14, -13.419], [-9.596, 1.13, -13.429], [-2.693, 3.198, -13.377], [-7.35, -1.161, -13.384], [-5.024, 1.173, -13.358], [-3.805, 2.18, -11.96], [-6.263, 2.177, -11.967], [-8.738, 2.215, -11.967], [-1.33, 2.209, -11.97], [-11.276, 2.124, -11.936], [-10.135, -0.057, -11.945], [-7.579, 0.045, -11.896], [-2.508, 0.041, -11.886], [-5.036, -0.034, -11.872], [-8.794, 2.187, -10.558], [-10.089, 0.002, -10.551], [-1.28, 2.185, -10.559], [-3.785, 2.186, -10.544], [-11.314, 2.182, -10.548], [-6.29, 2.184, -10.551], [-2.52, -0.001, -10.521], [-7.56, -0.001, -10.528], [-5.036, 0.002, -10.512], [-8.817, 0.73, -10.036], [-1.258, 0.729, -10.036], [-10.062, -1.45, -10.033], [-0.012, 2.91, -10.031], [-7.548, -1.454, -10.026], [-2.524, 2.907, -10.024], [-5.04, 2.908, -10.013], [-6.297, 0.732, -10.013], [-3.779, 0.733, -10.007], [-7.547, -1.452, -8.48], [-8.816, 0.732, -8.486], [-1.258, 0.724, -8.489], [-10.073, -1.45, -8.487], [-11.326, 0.726, -8.484], [-2.52, 2.906, -8.477], [-5.038, 2.906, -8.475], [-3.776, 0.732, -8.47], [-6.292, 0.739, -8.474], [-11.336, -0.727, -7.971], [-1.254, 3.631, -7.97], [-8.814, -0.726, -7.974], [-10.07, 1.46, -7.969], [-7.554, 1.457, -7.965], [-3.781, -0.726, -7.96], [-2.513, 1.454, -7.96], [-6.292, -0.718, -7.965], [-5.032, 1.46, -7.952], [-10.068, 1.448, -6.428], [0.004, 1.45, -6.429], [-8.812, -0.728, -6.429], [-1.251, 3.633, -6.427], [-2.512, 1.446, -6.419], [-3.775, 3.631, -6.418], [-6.293, -0.729, -6.424], [-7.556, 1.45, -6.424], [-5.035, 1.454, -6.416], [-10.07, -0.004, -5.91], [0.008, 4.358, -5.909], [-8.813, 2.179, -5.911], [-7.552, -0.004, -5.91], [-1.254, 2.178, -5.914], [-5.036, -0.001, -5.908], [-6.297, 2.178, -5.906], [-3.771, 2.178, -5.906], [-2.512, -0.01, -5.908], [-10.072, 0.001, -4.368], [-7.554, 0.001, -4.367], [0.001, 0.003, -4.365], [-8.81, 2.182, -4.368], [-5.031, 0.002, -4.365], [-6.29, 2.185, -4.365], [-1.252, 2.181, -4.372], [-3.774, 2.181, -4.365], [-2.514, 0.002, -4.365], [-5.031, 2.91, -3.852], [-2.511, 2.906, -3.856], [-3.772, 0.728, -3.851], [0.001, 2.909, -3.854], [-1.256, 0.731, -3.852], [-8.813, 0.728, -3.855], [-10.068, -1.451, -3.855], [-6.294, 0.729, -3.857], [-7.551, -1.452, -3.854], [-5.036, 2.907, -2.313], [-2.518, 2.907, -2.313], [-3.777, 0.727, -2.313], [0.0, 2.907, -2.313], [-1.259, 0.727, -2.313], [-8.812, 0.727, -2.313], [-10.071, -1.454, -2.313], [-6.294, 0.727, -2.313], [-7.553, -1.454, -2.313], [-3.777, -0.727, -1.799], [-1.259, 3.634, -1.799], [-2.518, 1.454, -1.799], [-10.071, 1.454, -1.799], [0.0, 1.454, -1.799], [-7.553, 1.454, -1.799], [-8.812, -0.727, -1.799], [-5.036, 1.454, -1.799], [-6.294, -0.727, -1.799], [-3.777, -0.727, -0.257], [-1.259, 3.634, -0.257], [-2.518, 1.454, -0.257], [-10.071, 1.454, -0.257], [0.0, 1.454, -0.257], [-7.553, 1.454, -0.257], [-8.812, -0.727, -0.257], [-5.036, 1.454, -0.257], [-6.294, -0.727, -0.257], [-2.518, 0.0, 0.257], [0.0, 4.361, 0.257], [-1.259, 2.18, 0.257], [-8.812, 2.18, 0.257], [-10.071, 0.0, 0.257], [-6.294, 2.18, 0.257], [-7.553, 0.0, 0.257], [-3.777, 2.18, 0.257], [-5.036, 0.0, 0.257], [-2.518, 0.0, 1.799], [0.0, 4.361, 1.799], [-1.259, 2.18, 1.799], [-8.812, 2.18, 1.799], [-10.071, 0.0, 1.799], [-6.294, 2.18, 1.799], [-7.553, 0.0, 1.799], [-3.777, 2.18, 1.799], [-5.036, 0.0, 1.799], [-1.259, 0.727, 2.313], [-10.071, -1.454, 2.313], [0.0, 2.907, 2.313], [-7.553, -1.454, 2.313], [-8.812, 0.727, 2.313], [-5.036, 2.907, 2.313], [-6.294, 0.727, 2.313], [-2.518, 2.907, 2.313], [-3.777, 0.727, 2.313], [-1.258, 0.727, 3.855], [-10.069, -1.451, 3.85], [0.005, 2.912, 3.854], [-7.557, -1.454, 3.851], [-8.814, 0.728, 3.854], [-5.036, 2.902, 3.857], [-6.3, 0.725, 3.855], [-2.52, 2.911, 3.858], [-3.777, 0.726, 3.857], [-6.296, -0.73, 4.366], [-8.812, -0.725, 4.365], [-3.781, -0.727, 4.374], [0.002, 1.457, 4.365], [-5.04, 1.448, 4.373], [-10.068, 1.459, 4.371], [-7.556, 1.456, 4.367], [-1.257, 3.633, 4.371], [-2.519, 1.454, 4.368], [-8.805, -0.738, 5.899], [-6.29, -0.731, 5.908], [-11.332, -0.728, 5.905], [-7.551, 1.453, 5.908], [-10.07, 1.449, 5.911], [-3.77, 3.63, 5.918], [-5.031, 1.449, 5.918], [-1.254, 3.631, 5.914], [-2.517, 1.445, 5.911], [-7.55, -0.006, 6.416], [-10.065, -0.013, 6.411], [-8.811, 2.177, 6.422], [-11.326, -2.176, 6.427], [-2.509, -0.004, 6.435], [-6.293, 2.179, 6.429], [-1.263, 2.174, 6.428], [-3.775, 2.176, 6.434], [-5.028, -0.008, 6.436], [-10.075, -0.009, 7.947], [-7.548, -0.009, 7.956], [-8.81, 2.179, 7.96], [-11.327, -2.178, 7.971], [-2.512, -0.004, 7.98], [-1.261, 2.174, 7.972], [-6.294, 2.179, 7.977], [-3.781, 2.176, 7.981], [-5.029, -0.006, 7.986], [-8.813, 0.718, 8.448], [-0.001, 2.907, 8.463], [-6.287, 0.724, 8.476], [-2.527, 2.904, 8.49], [-10.065, -1.459, 8.488], [-7.558, -1.461, 8.494], [-1.245, 0.721, 8.5], [-3.759, 0.725, 8.501], [-5.048, 2.899, 8.506], [-8.809, 0.755, 9.809], [-0.01, 2.866, 9.826], [-6.265, 0.678, 9.846], [-2.56, 2.969, 9.873], [-3.71, 0.783, 9.898], [-1.194, 0.706, 9.912], [-10.056, -1.452, 9.903], [-7.588, -1.445, 9.909], [-5.108, 2.863, 9.912], [-8.853, -0.447, 11.3], [-11.186, 1.891, 11.316], [-6.53, 1.888, 11.333], [-2.142, 1.76, 11.352], [-4.31, -0.388, 11.382], [-8.867, 1.789, 12.332], [-11.144, -0.346, 12.34], [-6.584, -0.347, 12.355], [-2.086, -0.385, 12.366], [-4.332, 1.805, 12.374], [-7.728, 0.727, 13.224], [-0.95, 2.894, 13.243], [-10.003, -1.46, 13.25], [-5.47, 2.9, 13.3], [-3.197, 0.725, 13.308], [-10.002, 0.721, 14.046], [-7.737, -1.457, 14.057], [-0.935, 0.717, 14.07], [-5.469, 0.718, 14.081], [-3.205, 2.904, 14.092], [-5.471, 2.902, 15.922], [-7.736, 0.72, 15.914], [-10.0, -1.461, 15.91], [-0.935, 2.898, 15.918], [-3.202, 0.718, 15.928], [-5.47, 0.719, 16.679], [-7.735, -1.461, 16.672], [-10.0, 0.72, 16.668], [-0.936, 0.718, 16.676], [-3.203, 2.899, 16.679], [-6.605, 1.809, 17.638], [-8.867, -0.372, 17.633], [-11.131, 1.81, 17.636], [-2.068, 1.809, 17.641], [-4.336, -0.372, 17.645], [-8.867, 1.808, 18.544], [-11.132, -0.372, 18.545], [-2.071, -0.372, 18.55], [-4.336, 1.809, 18.552], [-6.602, -0.372, 18.548], [-6.598, 1.808, 19.458], [-8.866, -0.371, 19.451], [-11.134, 1.809, 19.454], [-2.072, 1.808, 19.458], [-4.336, -0.372, 19.463], [-7.733, -1.462, 20.418], [-10.0, 0.718, 20.416], [-0.937, 0.719, 20.419], [-3.204, 2.898, 20.427], [-5.468, 0.718, 20.425], [-7.732, 0.716, 21.175], [-10.0, -1.461, 21.168], [-0.938, 2.9, 21.176], [-3.204, 0.718, 21.185], [-5.467, 2.898, 21.183]]}}], "notes_on_the_results": {"notes": ["the search could add or remove atoms at the chemical potentials given, as if from a reservoir, and the interface energy includes what that gained; had the two crystals been their only source, with pure elements left over, the same cells would give −4.38 J/m², or less if those elements reacted in turn"]}, "run_times": ["structure search with the learned potential PET-MAD, 3 runs (238 to 273 atoms): 1,705 to 2,275 s each on 16 vCPUs (AMD EPYC).", "r²SCAN relaxation in our DFT code (273 atoms): 443 s on 16 vCPUs (Intel Xeon).", "r²SCAN single point in our DFT code (273 atoms): 715 s on 16 vCPUs (Intel Xeon)."]}